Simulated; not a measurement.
{"series": "Ag adatoms on Cu(111), under strain", "what_changes": "the biaxial strain", "about": "These values are gathered from the members' own records, and the series may have further members that aren't given here. A pair of members is compared in the methods that have both. The methods disagree on it if two put it in opposite orders, each by more than any stated margin, and it's otherwise too close to tell if one is within that margin. Signs are counted likewise. A percentage is null where the mean size is within the margin. Agreement between methods doesn't show that they're right.", "quantities": [{"quantity": "barrier for hopping, in the easiest direction, in eV", "methods_and_checks": [{"for": ["3% of biaxial compression", "1.5% of biaxial compression", "1.5% of biaxial tension", "3% of biaxial tension"], "about": "Plane-wave PAW in the DFT code. Sites and paths were searched on a learned potential that was corrected to each member's first method, and were converged in every semilocal one, while any hybrid's values are single points. A barrier for hopping is the highest saddle on the lowest route that was found from the adatom's lowest site to a copy of it, less that site's energy. On flat faces, mostly of metals, r²SCAN+rVV10's barriers have a median error of 26% against 87 measurements, which misses our mark of 20%. No strained, capped, alloyed or partly covered metal was among them."}, {"for": ["no strain"], "about": "Plane-wave PAW in the DFT code. Sites and paths were searched on a learned potential that was corrected to each member's first method, and were converged in every semilocal one, while any hybrid's values are single points. A barrier for hopping is the highest saddle on the lowest route that was found from the adatom's lowest site to a copy of it, less that site's energy. On flat faces, mostly of metals, r²SCAN+rVV10's barriers have a median error of 26% against 87 measurements, which misses our mark of 20%."}], "members": [{"member": "3% of biaxial compression", "r²SCAN+rVV10": 0.029, "PBEsol": 0.03, "RPBE": 0.026}, {"member": "1.5% of biaxial compression", "r²SCAN+rVV10": 0.036, "PBEsol": 0.038, "RPBE": 0.033}, {"member": "no strain", "r²SCAN+rVV10": 0.043, "PBEsol": 0.044, "RPBE": 0.037}, {"member": "1.5% of biaxial tension", "r²SCAN+rVV10": 0.047, "PBEsol": 0.049, "RPBE": 0.041}, {"member": "3% of biaxial tension", "r²SCAN+rVV10": 0.051, "PBEsol": 0.053, "RPBE": 0.044}], "agreement": {"margin": 0.02, "all methods": {"on_each_member's_sign": {"agree": 5, "disagree": 0}, "on_each_pair's_order": {"agree": 0, "disagree": 0, "too_close_to_tell": 10}}, "PBEsol against r²SCAN+rVV10": {"on_each_member's_sign": {"agree": 5, "disagree": 0}, "on_each_pair's_order": {"agree": 1, "disagree": 0, "too_close_to_tell": 9}, "mean_difference": 0.0016, "mean_absolute_difference_as_percent_of_the_mean_size": 3.9, "mean_absolute_difference_in_changes_between_members_as_percent_of_their_mean_size": null}, "RPBE against r²SCAN+rVV10": {"on_each_member's_sign": {"agree": 5, "disagree": 0}, "on_each_pair's_order": {"agree": 0, "disagree": 0, "too_close_to_tell": 10}, "mean_difference": -0.005, "mean_absolute_difference_as_percent_of_the_mean_size": 12.1, "mean_absolute_difference_in_changes_between_members_as_percent_of_their_mean_size": null}}}, {"quantity": "adsorption energy, in eV", "methods_and_checks": ["Plane-wave PAW in the DFT code. Sites and paths were searched on a learned potential that was corrected to each member's first method, and were converged in every semilocal one, while any hybrid's values are single points. An adsorption energy is from the clean slab and the free atom, and is negative where the atom binds. Against 26 measured adsorption energies of metal atoms, nearly all on metals, r²SCAN+rVV10's median error is 26% (0.53 eV; always guessing the measured median gives 15%), and it binds too strongly in 21. That misses our mark of 10%."], "members": [{"member": "3% of biaxial compression", "r²SCAN+rVV10": -2.732, "PBEsol": -2.608, "RPBE": -1.773}, {"member": "1.5% of biaxial compression", "r²SCAN+rVV10": -2.715, "PBEsol": -2.602, "RPBE": -1.799}, {"member": "no strain", "r²SCAN+rVV10": -2.726, "PBEsol": -2.623, "RPBE": -1.846}, {"member": "1.5% of biaxial tension", "r²SCAN+rVV10": -2.724, "PBEsol": -2.632, "RPBE": -1.823}, {"member": "3% of biaxial tension", "r²SCAN+rVV10": -2.684, "PBEsol": -2.6, "RPBE": -1.786}], "agreement": {"margin": 0.02, "all methods": {"on_each_member's_sign": {"agree": 5, "disagree": 0}, "on_each_pair's_order": {"agree": 2, "disagree": 0, "too_close_to_tell": 8}}, "PBEsol against r²SCAN+rVV10": {"on_each_member's_sign": {"agree": 5, "disagree": 0}, "on_each_pair's_order": {"agree": 2, "disagree": 0, "too_close_to_tell": 8}, "mean_difference": 0.103, "mean_absolute_difference_as_percent_of_the_mean_size": 3.8, "mean_absolute_difference_in_changes_between_members_as_percent_of_their_mean_size": 94.4}, "RPBE against r²SCAN+rVV10": {"on_each_member's_sign": {"agree": 5, "disagree": 0}, "on_each_pair's_order": {"agree": 2, "disagree": 0, "too_close_to_tell": 8}, "mean_difference": 0.911, "mean_absolute_difference_as_percent_of_the_mean_size": 33.5, "mean_absolute_difference_in_changes_between_members_as_percent_of_their_mean_size": 164.5}}}]}